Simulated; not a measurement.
{"formula": "AgCuMnCl6", "space_group": "P-31c", "property": "relaxed structure and formation energy", "method": {"name": "r²SCAN+U (U = 1.7 eV on Mn)", "program": "dft", "known_error": "On oxides and halides with a U in our tests, it missed measured formation enthalpies by 0.03 eV per atom and volumes by 1% on average. Its competing phases and elements may have used any of our builds. Put on one zero, their energies agreed within 0.13 meV per atom in nine of ten, but about one magnetic run in fifty ended in another state."}, "notes": ["A learned potential took the relaxation's first steps, and DFT finished it. No distortion of lower symmetry was looked for, except any that an order of spins or orbitals brings, so the crystal may be unstable against one.", "The hull is built from a list of measured and predicted phases of these elements, in the same method. Most of those were relaxed by a learned potential and then loosely by DFT, which in a few left the potential's cell as it was.", "The energies of the metals with a U, and of O₂, F₂ and Cl₂, each have a shift that is fitted to measured formation enthalpies.", "The states at the Fermi level are averaged over about 0.1 eV.", "The formation energy is relative to fcc Ag, fcc Cu, Mn's fitted energy and Cl₂'s fitted energy.", "Our list of phases has no other structure of this formula, so none was compared.", "r²SCAN binds monovalent Cu in halides too weakly against divalent Cu and the metal, by 0.3 to 0.5 eV for each Cu atom in our tests against measurement. So it makes the real CuCl, CuBr and CuI unstable, and halides with less Cu too stable.", "r²SCAN+U can choose the wrong magnetic order, or give one to a crystal that really has none."], "caution": "Some of these results are doubtful; see the notes after them.", "structure": {"cell": {"a": 6.224, "c": 11.641}, "sites": [["Ag", "2b", 0, 0, 0], ["Cu", "2c", "1/3", "2/3", 0.25], ["Mn", "2d", "2/3", "1/3", 0.25], ["Cl", "12i", -0.0124, 0.345, 0.6325]], "relaxed_in": "r²SCAN+U (U = 1.7 eV on Mn)", "before_relaxation": {"source": "a calculated one from the Alexandria database", "space_group": "P-31c", "cell": {"a": 6.235, "c": 11.792}, "sites": [["Ag", "2b", 0, 0, 0], ["Cu", "2c", "1/3", "2/3", 0.25], ["Mn", "2d", "2/3", "1/3", 0.25], ["Cl", "12i", 0.0123, 0.3633, 0.636]]}}, "values": {"formation_energy_eV_per_atom": -0.93, "energy_above_hull_meV_per_atom": 34, "band_gap_eV": 0.0, "states_at_fermi_level_per_eV_per_atom": 0.44, "unenhanced_sommerfeld_coefficient_mJ_per_K2_per_mol_of_atoms": 1.05, "density_g_per_cm3": 3.73, "volume_Å3_per_atom": 21.69, "magnetic_order": "ferrimagnetic", "kind_of_order_is_decided_in_this_method": true, "net_moment_μB_per_formula_unit": 3.0, "dimensions_of_bonding": 3, "is_polar": false, "nearest_neighbours_Å": {"Cu–Cl": 2.39, "Mn–Cl": 2.49, "Ag–Cl": 2.68}, "neighbours": {"Ag": "6 Cl at 2.68 Å [AgCl₆ octahedron]", "Cu": "6 Cl at 2.39 Å [CuCl₆ octahedron]", "Mn": "6 Cl at 2.49 Å [MnCl₆ octahedron, angles 83 to 93°]", "Cl": "1 Cu at 2.39 Å, 1 Mn at 2.49 Å and 1 Ag at 2.68 Å"}, "shortest_distances_of_other_pairs_Å": {"Cu–Mn": 3.59}, "lowest_mixture_of_other_formulas": [{"formula": "CuCl2", "space_group": "C2/m", "share_of_atoms": 0.333, "formation_energy_eV_per_atom": -0.739, "structure_is_from": "the Materials Project"}, {"formula": "Ag3Cl5", "space_group": "C2/m", "share_of_atoms": 0.296, "formation_energy_eV_per_atom": -0.569, "structure_is_by_analogy": true}, {"formula": "MnCl2", "space_group": "R-3m", "share_of_atoms": 0.222, "formation_energy_eV_per_atom": -1.637, "structure_is_from": "the Materials Project"}, {"formula": "MnCl3", "space_group": "P-1", "share_of_atoms": 0.148, "formation_energy_eV_per_atom": -1.249, "structure_is_by_analogy": true}], "energy_above_that_mixture_meV_per_atom": 34}, "notes_on_the_results": {"notes": ["Through its 6 Cl, Ag shares corners with 6 Cu and 6 Mn. Through its 6 Cl, Cu shares edges with 3 Mn, and corners with 6 Ag. Through its 6 Cl, Mn shares edges with 3 Cu, and corners with 6 Ag.", "Occupations of the d shells' natural orbitals, out of 1 for each spin, with U = 1.7 eV on Mn: Mn, majority 1.00 × 3, 0.95 × 2 and minority 0.11 × 2, 0.03 × 3.", "The electrons with a U may settle in several states, and this is the lowest that a search found in this cell.", "The crystal comes out as a metal with its U, which suits insulators: a U favours moments, and an order of charges or orbitals that would open a gap can be missed."]}, "run_times": {"relaxation_and_ground_state": ["The learned potential PET-OMat, first guess at the structure, which DFT may not use (18 atoms): 7 s on 4 vCPUs (AMD EPYC).", "r²SCAN+U single point, 20 runs (18 atoms, spin-polarised): from 19 s (18 k-points, light settings) to 2.0 min (32 k-points) on 4 vCPUs (Intel Xeon), summing to 18 min.", "r²SCAN+U single point, 21 runs (spin-polarised): from 8 s (18 atoms, 108 k-points, light settings) to 57 s (36 atoms, 54 k-points, light settings) on 16 vCPUs, summing to 10 min.", "r²SCAN+U search for the lowest filling of the orbitals, 2 runs (18 atoms, 12 k-points, spin-polarised, light settings): 33 to 55 s each on 4 vCPUs (Intel Xeon).", "r²SCAN+U relaxation, 2 runs (18 atoms, 144 k-points, spin-polarised): 14 s (7 steps) and 65 s (5 steps) on 16 vCPUs.", "r²SCAN+U single point with band energies, 3 runs (18 atoms, 320 k-points, spin-polarised): from 34 s (bands at 40 k-points) to 50 s (bands at 72 k-points) on 16 vCPUs (Intel Xeon), summing to 2.1 min.", "Together these used 5.0 vCPU-hours."]}}